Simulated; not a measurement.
{"film": "amorphous In–Ga–Zn oxide (In:Ga:Zn = 1:1:4)", "defect": "one F in place of an O", "series": "F atoms in place of O in amorphous In–Ga–Zn oxide (In:Ga:Zn = 1:1:4), from site to site", "method": "Plane-wave PAW DFT in our DFT code, at the one k-point (¼, ¼, ¼) and at the film's own fixed lattice. r²SCAN found the structures, with the middle of a smooth cutoff at 330 eV in the searches and then at 540 eV. HSE06, DD-PBE0 and HISS are single points at those structures, at 510 eV. DD-PBE0 has 1/ε∞ = 0.272 of exact exchange, by the film's calculated ε∞, and HISS is a double range-separated hybrid. An even number of electrons was relaxed without spin, and then tested for a lower magnetic state in r²SCAN, but not in the hybrids. \"HSE06, relaxed\" is no single point, but has each structure converged again in HSE06. At each charge DFT relaxed starting structures about the site. Where a first round of those gave a form of the wanted sort, with an even number of electrons, a learned potential proposed more. The lowest form of that sort was taken, which needn't be the lowest in the cell. Where hops were searched, it then settled, step by step, into any lower minimum that it reaches with its charge kept, either over less than 0.2 eV or, if that minimum is no hop away, by a way no higher than its lowest hop. The film wasn't annealed about it. At +1 it's the ion F⁻ at the chosen O's site, or within 2.5 Å of it. At −1, r²SCAN searched for a form that traps two further electrons on metals, of which one lies within 4.2 Å of that site or of the ion. Where there is none, or the level (+1/−1) lies over the conduction edge, it's a shallow donor as far as this search shows, and any such trap is at most metastable. Its starts had the ion at or beside its site, so that form and level are for an ion that has had no time to diffuse away. Parting into a neutral vacancy and a distant ion is often lower, and is estimated apart, where both were calculated. That adds the vacancy's formation energy to that of the added ion that is its cell's lowest in r²SCAN, with no interaction or barrier. Charge 0 wasn't searched, since all three traps of one electron that we tested gave it to the band in a larger cell. A formation energy has the Fermi level at the same method's conduction edge, counts F from ½F₂ and O from ½O₂ at rest, and has Kumagai and Oba's correction for a charge's images. A level (q/q′) is the Fermi level at which those charges' lowest forms tie. Unless they say otherwise, levels are counted from the same method's conduction edge in the perfect cell, with its atoms at rest, so a positive one is in the band. The valence edge is that cell's highest filled level, and a level under it means that the holes would rather be in the band. Two charges' forms may lie at different places, and what is calculated from both then includes the energy of that move. The edges are from a 2×2×2 mesh through Γ. Electrons that spread over more than a quarter of the atoms are the band's, and give no value. Atoms' charges and spins, lengths and harmonic wavenumbers are r²SCAN's, the last with all but the defect's own atoms held. A free energy adds the ideal gases, those atoms' modes and an O₂'s spin states, less the chosen O's three modes for each O of the film that those atoms include or replace, and no other change in the film's vibrations or edges. To see whether the glass itself had relaxed, each of r²SCAN's forms was undone and relaxed, which can miss a gain. A form one hop away wasn't, and may include one. It's the end of a hop that was recorded, and others may end lower. In, Ga and Zn count as bonded to O, F or N within 2.65, 2.35 and 2.5 Å, and to Cl within 0.35 more. Two anions are bonded within 2.1 Å, or 2.3 with Cl. A metal's count of O leaves out an added O₂. Its bond to O is broken or made if it passes that length by 0.15 Å on both sides. Coordinates are in Å from the middle of the defect's anions, or from the O that has most of a lone hole, as are a form's distances to the chosen site and to other forms. The film's change leaves out any atom that is added or taken out, with its bonds.", "film's_making": "The film is modelled by 6 cubic, periodic and stoichiometric cells of 156 atoms, with no surface and no hydrogen of their own. A learned potential cooled each from a melt, at 10 K/ps from 1,900 to 700 K, at no pressure. 2 more of this film's cells were dropped for beginning to crystallise. r²SCAN relaxed the cells to zero pressure, though a cube keeps a shear stress of about 1 GPa, and aged them: it put a vacancy (neutral, and +2) or a proton at each O, or a hydride beside each metal atom, relaxed, undid that and relaxed again, and kept any form that was over 0.04 eV lower with no O–O or metal–metal bond. A wider search can still find lower ones. A sputtered or ALD film isn't made so, and its structure may differ.", "known_errors": "At 30 sites of ten such defects in three compositions, r²SCAN's search was repeated with up to twice the starts and other random shakes. Of their 55 forms, 51 kept their energy within 0.05 eV. The other four differed by 0.3 to 0.5 eV (20 to 35% of r²SCAN's mean gap), two each way, so a search can miss a lower form. The two that fell were among the five traps beside F or Cl, so the level (+1/−1) may well be too high, there by 0.15 eV. In cells four times as large, relaxed again in r²SCAN at the lower cutoff and with no new search, 55 formation energies moved by 0.13 eV, and 39 levels by 0.12 (root mean squares; both about 9% of that gap). Those of charged added O, of two holes and of two trapped electrons moved by up to 0.5. At the same structures, 16 r²SCAN levels differed in VASP by 0.04 eV, and 47 formation energies by 0.08 (root mean squares; 3 and 6% of that gap). From each method's conduction edge, 27 two-electron levels of added O, and of N, F or Cl in an O's place, lay on average 0.60 eV higher in r²SCAN than in the RPA with G₀W₀'s edge, and 0.42 higher in HSE06 (20 and 14% of G₀W₀'s gap). DD-PBE0's and HISS's differed from the RPA's by 2 and 4% of it (root mean squares).", "lab_check": "No energy or level of this defect in an amorphous film was compared with a measurement, so those and their trends with composition are unchecked. In crystals, the enthalpies of making ZnF₂ and GaF₃ from their metals' oxides and F₂, with O₂ given off, were compared with measured ones, at 298 K and with r²SCAN's harmonic modes. HSE06's were 2.5% off (0.05 eV for each F; a root mean square), within our bar of 0.2 eV, r²SCAN's and DD-PBE0's 3%, and HISS's 6%. In crystalline In₂O₃ and ZnO, r²SCAN's search found no form that traps further electrons. That agrees with measured films of In₂O₃ and (Mg,Zn)O, in which F is a shallow donor, though most of their F gives no carrier. HSE06's gap of amorphous InGaZnO₄ is 21% under measured ones, and DD-PBE0's and HISS's are 8 to 9% over.", "cell": {"atoms": "In12 Ga12 Zn48 O84", "side_Å": 12.55, "film's_density_g/cm³": 5.7}, "site": "cell 5, site 98 (InZn3), an O that was chosen at random, apart from its cell's others", "that_O_in_the_perfect_film": {"its_metals_(and_how_many_O_each_has)": "Zn at 1.87 Å (4 O), Zn at 1.92 Å (4 O), Zn at 1.93 Å (4 O), In at 2.24 Å (6 O)", "Bader_charge_e": -1.29, "electron's_potential_energy_over_the_mean_at_O_eV": -0.01, "atoms_within_3.5_Å_of_it_xyz": "O 0.00 0.00 0.00; Zn -0.78 0.62 1.58; Zn -1.11 -1.09 -1.12; Zn 0.74 1.38 -1.12; In 0.99 -1.87 0.75; O -0.24 -1.24 2.42; O -0.47 -2.79 -0.48; O 2.17 2.07 -0.06; O -2.53 0.16 -1.62; O -0.68 2.09 -2.23; O 0.59 1.76 2.62; O 2.34 -1.98 -1.03; O 2.70 -0.95 1.54; O -0.26 -1.25 -3.01; O 2.10 0.68 -2.41"}, "cell's_gap_eV": {"r²SCAN": 1.16, "HSE06": 2.33, "DD-PBE0": 3.24, "HISS": 3.21, "HSE06, relaxed": 2.36}, "calculated_static_permittivity_in_the_correction": 12.2, "charges": [{"charge": "+1", "starting_structures": "22", "it_is": "a fluoride ion", "its_anions": [{"atom": "F", "its_metals_(and_how_many_O_each_has)": "Zn at 1.96 Å (3 O), Zn at 2.06 Å (4 O), Zn at 2.06 Å (3 O), In at 2.53 Å (5 O)", "Bader_charge_e": -0.8}], "from_the_chosen_site_Å": 0.13, "film's_change": {"furthest_move": "Zn by 0.22 Å"}, "atoms_within_3.5_Å_xyz": "F 0.00 0.00 0.00; Zn -0.73 0.51 1.74; Zn -1.11 -1.30 -1.14; Zn 0.86 1.45 -1.19; In 1.10 -2.12 0.84; O -0.20 -1.32 2.36; O -2.43 0.05 -1.52; O 2.24 1.81 0.01; O -0.38 -2.87 -0.39; O -0.62 2.00 -2.20; O 0.65 1.61 2.65; O -0.20 -1.34 -2.97; O 2.37 -2.03 -0.95; O 2.17 0.59 -2.39; O 2.73 -1.08 1.61", "its_own_atoms'_wavenumbers_cm⁻¹": [393, 338, 194], "formation_energy_eV": {"r²SCAN": -0.8, "HSE06": -0.57, "DD-PBE0": -0.2, "HISS": -0.25, "HSE06, relaxed": -0.55}, "of_which_the_images'_correction_in_r²SCAN_eV": 0.13, "to_add_for_a_free_energy_eV": {"against": "1 bar of F₂ and 0.2 bar of O₂", "100 °C": -0.07, "250 °C": -0.1, "400 °C": -0.13}}, {"charge": "−1", "starting_structures": "42, of which 30 shared their charge with a band, or had no bond to hold it", "it_is": "a fluoride ion, with two electrons trapped near it", "its_anions": [{"atom": "F", "its_metals_(and_how_many_O_each_has)": "Zn at 2.02 Å (3 O), Zn at 2.05 Å (3 O), Zn at 2.31 Å (2 O), In at 2.32 Å (5 O)", "Bader_charge_e": -0.81}], "trapped_electrons": {"of_the_highest_filled_level": "Zn with 2 O has 27% (and gains 0.60 e), In with 6 O has 12% (and gains 0.33 e)", "closest_of_those_metals": "Zn–In at 2.87 Å, against 4.14 in the perfect film"}, "from_the_chosen_site_Å": 0.15, "film's_change": {"furthest_move": "Zn by 1.23 Å", "move_over_0.5_Å": "1 Zn", "bonds_broken": "1 Zn–O"}, "atoms_within_3.5_Å_xyz": "F 0.00 0.00 0.00; Zn -1.22 -1.17 -1.11; Zn 0.71 1.50 -1.20; Zn -1.13 1.73 1.04; In 0.91 -1.96 0.85; O -0.28 -1.37 2.44; O -0.56 -2.78 -0.41; O 2.10 2.05 -0.06; O -2.54 0.07 -1.64; O 0.37 1.86 2.44; O 2.21 -1.97 -0.97; O 2.57 -0.92 1.57; O -0.66 2.04 -2.38; O 2.07 0.68 -2.41; O -0.34 -1.28 -2.99; Zn 0.42 0.11 3.45", "its_own_atoms'_wavenumbers_cm⁻¹": [356, 300, 170], "trapped_electrons'_Kohn–Sham_level_from_the_conduction_edge_eV": {"r²SCAN": -0.02, "HSE06": -0.49, "DD-PBE0": -1.26, "HISS": -0.82, "HSE06, relaxed": -0.68}, "formation_energy_eV": {"r²SCAN": 0.58, "HSE06": 0.45, "DD-PBE0": 0.1, "HISS": 0.31, "HSE06, relaxed": 0.41}, "of_which_the_images'_correction_in_r²SCAN_eV": 0.09, "to_add_for_a_free_energy_eV": {"against": "1 bar of F₂ and 0.2 bar of O₂", "100 °C": -0.08}}], "between_the_charges'_forms_in_r²SCAN_Å": {"+1 and −1": 0.2}, "levels_from_the_conduction_edge_eV": {"(+1/−1)": {"r²SCAN": 0.69, "HSE06": 0.51, "DD-PBE0": 0.15, "HISS": 0.28, "HSE06, relaxed": 0.48}}, "stablest_of_these_charges_at_the_conduction_edge,_before_any_hop": {"r²SCAN": "+1", "HSE06": "+1", "DD-PBE0": "+1", "HISS": "+1", "HSE06, relaxed": "+1"}, "those_methods_agree_on_it": true, "formation_energy_of_this_site's_bare_vacancy,_before_any_settling_elsewhere,_by_charge_eV": {"+2": {"r²SCAN": 3.7, "HSE06": 4.06, "DD-PBE0": 4.9, "HISS": 5.22, "HSE06, relaxed": 4.12}, "0": {"r²SCAN": 3.25, "HSE06": 3.08, "DD-PBE0": 3.15, "HISS": 3.6, "HSE06, relaxed": 3.08}}, "energy_of_filling_it_from_½F₂,_with_electrons_at_the_conduction_edge_eV": {"from charge 0 to +1": {"r²SCAN": -4.05, "HSE06": -3.66, "DD-PBE0": -3.35, "HISS": -3.85, "HSE06, relaxed": -3.63}, "from charge +2 to +1": {"r²SCAN": -4.5, "HSE06": -4.63, "DD-PBE0": -5.1, "HISS": -5.47, "HSE06, relaxed": -4.67}}, "if_it_parts_into_that_vacancy_and_a_distant_ion": {"added_ions_compared_in_this_cell": 2, "formation_energy_of_the_lowest_at_−1_eV": {"r²SCAN": -3.38, "HSE06": -3.41, "DD-PBE0": -3.84, "HISS": -4.03, "HSE06, relaxed": -3.43}, "its_sum_with_the_neutral_vacancy's_eV": {"r²SCAN": -0.13, "HSE06": -0.32, "DD-PBE0": -0.69, "HISS": -0.43, "HSE06, relaxed": -0.36}, "that_sum_over_the_searched_form_at_−1_eV": {"r²SCAN": -0.71, "HSE06": -0.77, "DD-PBE0": -0.78, "HISS": -0.74, "HSE06, relaxed": -0.76}, "level_(+1/−1)_with_that_sum,_from_the_conduction_edge_eV": {"r²SCAN": 0.34, "HSE06": 0.13, "DD-PBE0": -0.24, "HISS": -0.09, "HSE06, relaxed": 0.1}}, "notes": ["At charge −1, in r²SCAN, the highest filled level lies over the conduction edge or within 0.3 eV of it, so in a larger cell the band may take its electrons.", "In r²SCAN, HSE06, DD-PBE0, HISS and relaxed HSE06 it's a shallow donor here, unless the ion can leave its site behind, and this form at −1 is at most metastable."], "note_on_the_runs": "A run of rough relaxations has up to four, with the time of all and the steps of the longest.", "run_times": ["rough r²SCAN relaxations of a search, in our DFT code, 22 runs (156 atoms): 99 to 1,735 s each on 4 vCPUs (AMD EPYC, Intel Xeon).", "relaxations with a learned potential, and not DFT (156 atoms): 6 s on one shared H100.", "r²SCAN relaxation and single point, in our DFT code, 2 runs (156 atoms): 304 to 306 s each on 8 vCPUs (Intel Xeon).", "single points in HSE06, DD-PBE0, HISS, with the search for lower states, in our DFT code, 2 runs (156 atoms): 41 to 65 s each on one H100.", "HSE06 relaxation and single point, in our DFT code, 2 runs (156 atoms): 26 to 28 s each on one H100.", "r²SCAN force constants by finite differences, in our DFT code, 3 runs (156 atoms): 213 to 304 s each on 8 vCPUs (AMD EPYC, Intel Xeon).", "the molecule F₂ in each method, with its modes, in our DFT code (2 atoms): 183 s on 8 vCPUs (AMD EPYC).", "the molecule O₂ in each method, in our DFT code (2 atoms): 50 s on one H200.", "rough r²SCAN relaxations of a search, in our DFT code (156 atoms): 44 s on 8 vCPUs (AMD EPYC).", "r²SCAN relaxation and single point, in our DFT code (156 atoms): 14 s on one H200.", "single points in HSE06, DD-PBE0, HISS, with the search for lower states, in our DFT code (156 atoms): 47 s on one H200.", "HSE06 relaxation and single point, in our DFT code (156 atoms): 18 s on one H200.", "single points in r²SCAN, HSE06, DD-PBE0, HISS, with the search for lower states, in our DFT code (156 atoms): 105 s on one H200.", "single points in HSE06, with the search for lower states, in our DFT code (156 atoms): 33 s on one H200."]}